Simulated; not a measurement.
{"formula": "RuCuZnGa", "space_group": "F-43m", "property": "Mössbauer parameters", "of": {"nucleus": "99Ru"}, "method": {"name": "r²SCAN", "program": "dft", "known_error": "In our tests its isomer shifts missed 11 measured ones by 0.06 mm/s on average, of a range of 1.9."}, "notes": ["The parameters are for atoms at rest. Velocities are for the γ ray of 89.4 keV.", "The isomer shift is against Ru metal, from the density at the nucleus by a straight line that is fitted to the measured shifts of 11 sites. Four of those are complex ions, which we calculated in salts of our own choice."], "values": {"sites": {"Ru": {"isomer_shift_mm_per_s": -0.53, "quadrupole_coupling_mm_per_s": 0}}}, "structure": {"cell": {"a": 5.935}, "sites": [["Ru", "4a", 0, 0, 0], ["Cu", "4b", 0.5, 0.5, 0.5], ["Zn", "4c", 0.25, 0.25, 0.25], ["Ga", "4d", 0.75, 0.75, 0.75]], "relaxed_in": "r²SCAN", "starting_structure": "a calculated one from the Open Quantum Materials Database"}, "ground_state": {"method": "r²SCAN", "program": "dft", "energy_above_hull_meV_per_atom": 88, "magnetic_order": "none"}, "notes_on_the_results": {"notes": ["By Löwdin's projections, Ru's d orbitals hold 7.87 electrons. These counts move charge from anions to cations, so they compare only between sites with like neighbours, and to about 0.03 electron."]}, "run_times": {"this_property": ["r²SCAN single point with electric field gradients, 2 runs (4 atoms): 32 s (20×20×20 k-mesh) and 63 s (27×27×27 k-mesh) on 4 vCPUs (Intel Xeon).", "r²SCAN single point (4 atoms, 16×16×16 k-mesh): 20 s on 4 vCPUs (Intel Xeon).", "Together these used 7.7 vCPU-minutes."]}}